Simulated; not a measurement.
{"formula": "Mn3In2F8", "space_group": "C2/m", "property": "dielectric response", "method": {"name": "r²SCAN+U+rVV10 (U = 1.7 eV on Mn) finite displacements for the vibrations and the Born charges, by forces and Berry phases, and HSE06 perturbation theory for the electronic permittivity, at 0 K, in its magnetic order and averaged over that order's domains", "program": "dft", "known_error": "In our tests of this method on magnetic insulators in which HSE06 gave a value, most of them with a U, the electronic permittivity was typically 5% from the measured one (12 crystals, whose mean errors reached 10%), and the static one typically 7% (15, many measured at room temperature, whose mean errors reached 21%), but no tested crystal was made of layers or chains."}, "notes": ["Perturbation theory here doesn't take r²SCAN with spin, so the electronic permittivity is HSE06's, on the same structure.", "The indices and the reflectance, at normal incidence, hold well below the gap and above the vibrations, and the polarisability is by Clausius and Mossotti's relation. A single permittivity is a mean over directions, and the single index and the reflectance follow from the mean electronic permittivity. The principal indices are listed lowest first, and the birefringence is their spread.", "Tensors have x along a and y in the plane of a and b, and a Born tensor is that of the atom at its site's listed position, with a row for each direction of the field. An element's sites are numbered in the structure's order.", "The listed frequencies are harmonic, at Γ and transverse, with each degenerate set given once. Stability away from Γ wasn't calculated.", "The remaining notes are on the crystal's structure and ground state.", "In our tests on five chlorides and bromides, the gap in r²SCAN with a U was up to 1.5 eV too narrow. We have tested no fluoride, whose gap may be several eV too narrow.", "r²SCAN+U+rVV10 can choose the wrong magnetic order, or give one to a crystal that really has none."], "caution": "The crystal's structure or ground state is in some doubt; see the notes after the results.", "structure": {"cell": {"a": 13.932, "b": 6.368, "c": 5.527, "beta": 108.97}, "sites": [["Mn", "2a", 0, 0, 0], ["Mn", "4h", 0, 0.2587, 0.5], ["In", "4i", 0.3064, 0, 0.8455], ["F", "4i", 0.0775, 0, 0.3972], ["F", "4i", 0.4095, 0, 0.5707], ["F", "8j", 0.0812, 0.2463, 0.8957]], "relaxed_in": "r²SCAN+U+rVV10 (U = 1.7 eV on Mn)", "starting_structure": "a calculated one from the Alexandria database"}, "values": {"static_permittivity": 7.66, "electronic_permittivity": 2.77, "ionic_permittivity": 4.9, "refractive_index": 1.66, "principal_refractive_indices": [1.621, 1.668, 1.699], "birefringence": 0.079, "reflectance_below_the_gap": 0.062, "electronic_polarisability_Å3_per_formula_unit": 20.5, "static_permittivity_tensor": [[7.82, 0, -0.37], [0, 7.57, 0], [-0.37, 0, 7.6]], "electronic_permittivity_tensor": [[2.67, 0, -0.07], [0, 2.89, 0], [-0.07, 0, 2.74]], "born_charges_e": [{"site": "Mn1", "mean": 2.43, "tensor": [[2.25, 0, -0.38], [0, 2.7, 0], [-0.2, 0, 2.34]]}, {"site": "Mn2", "mean": 2.38, "tensor": [[2.13, 0, 0.07], [0, 2.46, 0], [-0.12, 0, 2.54]]}, {"site": "In", "mean": 1.59, "tensor": [[1.96, 0, 0.18], [0, 1.33, 0], [0.18, 0, 1.49]]}, {"site": "F1", "mean": -1.25, "tensor": [[-1.05, 0, -0.06], [0, -1.34, 0], [-0.05, 0, -1.38]]}, {"site": "F2", "mean": -1.3, "tensor": [[-1.81, 0, 0.63], [0, -1.03, 0], [0.72, 0, -1.08]]}, {"site": "F3", "mean": -1.31, "tensor": [[-1.18, -0.5, -0.32], [-0.53, -1.39, -0.39], [-0.31, -0.33, -1.37]]}], "infrared_active_frequencies_cm-1": [68, 75, 96, 104, 140, 142, 162, 179, 239, 240, 249, 301, 303, 317, 326, 334, 377, 379], "permittivity_that_each_adds": [0.18, 0.2, 0.36, 0.76, 0.52, 0.08, 0.56, 0.01, 0.18, 0.02, 0.04, 0.2, 0.58, 0.55, 0.59, 0.08, 0.01, 0.0], "other_optical_frequencies_cm-1": [44, 68, 82, 89, 116, 120, 153, 173, 223, 225, 248, 252, 265, 300, 332, 353, 384, 398], "highest_polar_longitudinal_frequency_cm-1": 441}, "ground_state": {"method": "r²SCAN+U+rVV10", "program": "dft", "energy_above_hull_meV_per_atom": 88, "magnetic_order": "antiferromagnetic", "kind_of_order_is_decided_in_this_method": false}, "notes_on_the_results": {"notes": ["Light that passes straight through the layers has indices of 1.666 and 1.699, which differ by 0.034.", "For a field straight across the layers the static permittivity is 7.57. Of the 4.90 that the ions add to the mean permittivity, 0.76 comes from the vibration at 104 cm⁻¹ (kinetic energy 42% F, 40% In and 18% Mn), 0.59 from that at 326 cm⁻¹ (60% F and 40% Mn) and 0.58 from that at 303 cm⁻¹ (63% F and 37% Mn). The lowest vibration that adds 0.1 or more is at 68 cm⁻¹ (47% Mn, 29% F and 24% In), and adds 0.18. The polar vibrations' mean frequency, weighted by what each adds and taken over inverse squares, is 137 cm⁻¹.", "The lowest optical vibration's kinetic energy is 60% In, 26% Mn and 14% F, and the highest one's 91% F.", "The structure's symmetry forbids piezoelectricity.", "For comparison, the crystal was relaxed again and calculated wholly in PBEsol, with a U of 3.9 eV on Mn, without dispersion forces. Its volume there is 1.7% larger. Its gap on the k-mesh is then 3.03 eV. That gives a mean electronic permittivity of 2.95 and a static one of 8.55, with the lowest vibration at 47 cm⁻¹. That relaxation, and any run in PBEsol with phonons or Berry phases, count in this record's times, but not in its values.", "The remaining notes are on the crystal's structure and ground state.", "The magnetic order is undecided, since the lowest states are too close to rank with confidence.", "The gap depends on the order: in r²SCAN+U+rVV10 and on the same k-points, another state, with a net moment of 15.0 μB per formula unit, has a gap that is 0.15 eV narrower."]}, "run_times": {"this_property": ["r²SCAN+U+rVV10 finite-difference Γ-point phonons with their ground state (26 atoms, 24 k-points, spin-polarised): 7.3 min on 16 vCPUs (AMD EPYC).", "r²SCAN+U+rVV10 single point with Berry-phase polarisation, 40 runs (26 atoms, 24 k-points, spin-polarised): 11 to 50 s each on 16 vCPUs, summing to 13 min.", "HSE06 single point (26 atoms, 8 k-points, spin-polarised): 25 s on 16 vCPUs (AMD EPYC).", "HSE06 DFPT permittivity and Born charges with their ground state (26 atoms, 8 k-points, further k-points of its own for the field's response, spin-polarised): 10 min on 32 vCPUs (Intel Xeon).", "PBEsol+U single point (26 atoms, 24 k-points, spin-polarised): 8 s on 16 vCPUs (AMD EPYC).", "PBEsol+U relaxation, 2 runs (26 atoms, spin-polarised): 22 s (24 k-points, 8 steps) and 36 s (100 k-points, 2 steps) on 16 vCPUs (AMD EPYC).", "PBEsol+U single point with band energies, 3 runs (26 atoms, 100 k-points, spin-polarised): from 26 s (bands at 40 k-points) to 61 s (bands at 109 k-points) on 16 vCPUs (AMD EPYC), summing to 2.0 min.", "PBEsol+U DFPT Γ-point phonons, permittivity and Born charges with their ground state (26 atoms, 24 k-points, further k-points of its own for the field's response, spin-polarised): 1.9 min on 16 vCPUs (AMD EPYC).", "Together these used 12 vCPU-hours."]}}